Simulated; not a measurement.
{"formula": "SrHoAgTe3", "space_group": "P2_1/m", "property": "effective masses", "method": {"name": "r²SCAN+rVV10 without spin–orbit coupling or phonons, as the bare bands' conductivity masses, averaged over each edge's carriers at 300 K", "program": "Our DFT code and BoltzTraP2 26.3.1", "known_error": "We have no test with 4f electrons in the core, and in our tests against HSE06 with spin–orbit coupling, r²SCAN's mean masses were 8% off for the electrons of 12 semiconductors and 13% off for the holes of nine, which were mostly too light."}, "notes": ["A carrier's mass is the harmonic mean over directions.", "The distance to the next band is the least at one k-point, among the states within 0.1 eV of the edge.", "Spin–orbit coupling on its heavy atoms can change the masses markedly.", "Real 4f levels, which are left out, can lie within the gap, and then take the place of a band edge.", "Coordinates of k are in the reciprocal axes of the conventional cell.", "The remaining notes are on the crystal's structure and ground state.", "Ho is calculated as trivalent, with its 4f electrons held in the core, so their moment and levels are left out. Its PAW file is pslibrary's, regenerated with an added f projector that was set by agreement with VASP.", "r²SCAN+rVV10 puts Cu's and Ag's filled d levels too high, so such a compound's gap is typically 0.6 to 1.1 eV too narrow, and can close.", "With spin–orbit coupling a gap in r²SCAN+rVV10 is usually too narrow, so it needn't be nearer the real one than the gap without.", "The ground state's values with spin–orbit coupling are our DFT code's without it, plus the changes that VASP finds in r²SCAN, since our DFT code can't add it with our PAW files that hold 4f electrons in the core."], "caution": "The crystal's structure or ground state is in some doubt; see the notes after the results.", "structure": {"cell": {"a": 8.83, "b": 4.383, "c": 9.929, "beta": 104.35}, "sites": [["Ag", "2e", 0.0814, 0.25, 0.0826], ["Sr", "2e", 0.1986, 0.25, 0.7524], ["Ho", "2e", 0.6786, 0.25, 0.6663], ["Te", "2e", 0.0928, 0.25, 0.3694], ["Te", "2e", 0.5656, 0.25, 0.3453], ["Te", "2e", 0.7381, 0.25, 0.9799]], "relaxed_in": "r²SCAN+rVV10", "starting_structure": "a calculated one from the Alexandria database"}, "values": {"electron_mass_mₑ": 0.41, "electron_masses_by_direction_mₑ": {"along b": 0.27, "at 4° from a": 0.3, "at 4° from the normal to the ab plane": 3.5}, "electron_density_of_states_mass_mₑ": 0.58, "effective_density_of_conduction_states_at_300_K_per_cm3": 1.1e+19, "conduction_bottom_at": "zone-boundary point k = (0, 0, 0.5)", "distance_to_the_next_conduction_band_eV": 0.36, "hole_mass_mₑ": 0.54, "hole_masses_by_direction_mₑ": {"along b": 0.23, "at 16° from the normal to the bc plane": 1.1, "at 16° from c": 3.6}, "hole_density_of_states_mass_mₑ": 0.87, "effective_density_of_valence_states_at_300_K_per_cm3": 2e+19, "valence_top_at": "Γ", "distance_to_the_next_valence_band_eV": 0.11}, "ground_state": {"method": "r²SCAN+rVV10", "program": "our DFT code", "energy_above_hull_meV_per_atom": 0, "magnetic_order_without_4f_moments": "none"}, "notes_on_the_results": {"notes": ["The remaining notes are on the crystal's structure and ground state.", "The ground state's band edges weren't searched for again with spin–orbit coupling, so its gap with that may be too wide."]}, "run_times": {"this_property": ["Our DFT code, r²SCAN+rVV10 single point with band energies, 6 runs (12 atoms, 72 k-points): from 12 s (bands at 48 k-points) to 39 s (bands at 320 k-points) on 16 vCPUs (Intel Xeon), summing to 3.0 min.", "BoltzTraP2, band interpolation and Boltzmann transport (12 atoms, 5 bands, 691 irreducible k-points): 18 s on 4 vCPUs (AMD EPYC).", "Together these used 49 vCPU-minutes."]}}